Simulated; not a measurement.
{"conductor": "Mo (bcc)", "boundary": "Σ17 (530)[001] symmetric tilt boundary", "disorientation_deg": 28.1, "guest": "Sc", "series": ["The resistance that guests add to the Σ17 (530)[001] symmetric tilt boundary of Mo (bcc)", "The resistance that Sc adds to conductors' grain boundaries"], "method": "Landauer transmission at zero bias between two semi-infinite perfect crystals, from plane-wave PAW DFT in our DFT code, in r²SCAN, PBEsol and LAK (the meta-GGA of Lebeda, Aschebrock and Kümmel), all on one structure. The junction's potential comes from a slab of 92 atoms, with about 15 Å or more of each crystal, k-points that span 38 Å or more, a Gaussian smearing of 0.1 eV and no search for lower electronic states. Each crystal's potential comes from a bulk run of its own. The plane waves fade out smoothly around 450 eV in r²SCAN, 300 eV in PBEsol and 570 eV in LAK. The conductance per area, G, is averaged over the electrons' energies at 300 K, with the atoms at rest, and is summed over 1,187 inequivalent k-points in r²SCAN, which the program refined. With G₁ and G₂ the perfect crystals' ballistic conductances, the specific resistance is 1/G − (1/G₁ + 1/G₂)/2, a formula that takes the arriving electrons' directions to be randomised. 1 fΩ m² is 10⁻¹⁵ Ω m². Those sizes and methods are of the cell with 3.46 guests per nm². The clean boundary has the same cutoffs, in its own repeat.", "structure_found_by": "The clean boundary is flat, ordered and at 0 K. 2,924 trials on interatomic potentials, ranked by the learned potential PET-MAD, proposed its forms. r²SCAN relaxed the best in a periodic bicrystal, whose boundaries are about 13 Å apart, and this is the lowest that ended soundly, or the simplest that ties with it. It was then set between two perfect crystals at r²SCAN's lattice, which were held at the offset of that bicrystal's grains, and r²SCAN relaxed the 20 Å between them again, in a slab with about 7 Å or more of each. At 1.15 guests per nm², a learned potential proposed the guest's sites, r²SCAN relaxed 7 of them, and the lowest sound one was taken. Each denser cell starts from that site in a smaller repeat, with no new search, so it needn't be the lowest form at its coverage, and whether it would form wasn't calculated. Every cell was relaxed as a bicrystal with guests at one of its two boundaries, whose grains could part and slide, and then between perfect crystals as the clean one was. The guests are an ordered array, and not a random one. The dilute guest had no moment over 0.1 μB, so no cell has spin.", "tests": "On 15 ordered grain boundaries in 11 conductors, 25 Å of each crystal in the slab changed the resistance by at most 0.5%. Relaxing a region about 10 Å thicker around each of those boundaries changed its resistance by at most 2%. As a second code, SIESTA with TBtrans repeated 200 of our smaller ordered boundaries in PBEsol, on the same structures and by the same formula. Of those, 95 had a guest, and 183 were drawn at random. It gave no result on 2 more. Our DFT code's whole resistance differed from SIESTA's by a median 1.3%, and by at most 20%. In seven null tests, in which the guest was the host's own atom in a shaken supercell, the resistance came within 1.5% of the clean boundary's, and our margin for a real change is twice that. Without the refined run, what the guests add in the main method moved by a median 0.2% of the clean boundary's resistance, and by at most 3%, in 51 cells of 19 cases. A null test at copper's coherent twin was then 3.6% off, so without that run the margin is 7% at a boundary that reflects under a tenth.", "lab_check": "We found no usable measurement of what a known amount of an impurity adds to a boundary's resistance. On elemental metals' clean boundaries this method missed its lab check, as in earlier studies, since real polycrystals resisted up to several times as much.", "the_dilute_site": {"about": "In r²SCAN, PBEsol and RPBE, on r²SCAN's structures, scaled to each method's lattice, at a fixed length and at 0 K. A negative energy favours the boundary over the guest's lowest site in the bulk. In 20 tests, twice the area moved such an energy by about 0.04 eV on average (3 to 6% of the mean size), and by 0.2 eV at most. The lab check above isn't of these energies.", "sort": "in place of Mo", "distance_from_the_boundary's_plane_A": 0.54, "segregation_energy_eV": {"r²SCAN": -0.48, "PBEsol": -0.39, "RPBE": -0.45}}, "by_coverage": [{"guests_per_nm2": 1.15, "guests'_spacing_along_their_rows_and_between_those_A": [9.5, 9.2], "doubts": ["Some of these results are doubtful; see the notes after them."], "results": {"r²SCAN": {"specific_resistance_fOhm_m2": 0.916, "conductance_per_fOhm_m2": 0.5711, "perfect_crystal's_ballistic_conductance_per_fOhm_m2": 1.2, "percent_of_channels_reflected": 52.3, "program's_estimate_of_the_k_sum's_error_in_the_conductance_percent": 0.8}, "PBEsol": {"specific_resistance_fOhm_m2": 0.863, "conductance_per_fOhm_m2": 0.5983, "perfect_crystal's_ballistic_conductance_per_fOhm_m2": 1.24, "percent_of_channels_reflected": 51.6, "program's_estimate_of_the_k_sum's_error_in_the_conductance_percent": 0.8}, "LAK": {"specific_resistance_fOhm_m2": 0.987, "conductance_per_fOhm_m2": 0.5395, "perfect_crystal's_ballistic_conductance_per_fOhm_m2": 1.15, "percent_of_channels_reflected": 53.3, "program's_estimate_of_the_k_sum's_error_in_the_conductance_percent": 0.8}}, "clean_boundary's_specific_resistance_fOhm_m2": {"r²SCAN": 0.861, "PBEsol": 0.811, "LAK": 0.937}, "added_resistance_fOhm_m2": {"r²SCAN": 0.055, "PBEsol": 0.052, "LAK": 0.051}, "added_as_percent_of_the_clean": {"r²SCAN": 6, "PBEsol": 6, "LAK": 5}, "agreement": "All 3 methods with a value have it raise the resistance, by 5% to 6%.", "in_r²SCAN": {"guest's_neighbours_within_1.25_times_its_shortest_bonds_A": {"Mo": [2.74, 2.81, 2.83, 2.89, 2.91, 2.94, 3.12, 3.12, 3.18, 3.21, 3.22, 3.26, 3.41, 3.43]}, "widening_over_the_clean_boundary_A": 0.04, "grains'_slide_from_the_start_A": 0.06, "largest_change_in_a_distance_under_3.5_A_from_the_start_A": 0.07, "guest's_Bader_charge_e": 1.43}, "notes_on_the_results": {"doubts": ["In r²SCAN and PBEsol and LAK this cell or the clean one lacks the second, refined self-consistent run, so their difference is less sure."]}}, {"guests_per_nm2": 3.46, "guests'_spacing_along_their_rows_and_between_those_A": [3.2, 9.2], "doubts": ["Some of these results are doubtful; see the notes after them."], "results": {"r²SCAN": {"specific_resistance_fOhm_m2": 0.919, "conductance_per_fOhm_m2": 0.5708, "perfect_crystal's_ballistic_conductance_per_fOhm_m2": 1.2, "percent_of_channels_reflected": 52.4, "program's_estimate_of_the_k_sum's_error_in_the_conductance_percent": 0.8}, "PBEsol": {"specific_resistance_fOhm_m2": 0.879, "conductance_per_fOhm_m2": 0.5929, "perfect_crystal's_ballistic_conductance_per_fOhm_m2": 1.24, "percent_of_channels_reflected": 52.1, "program's_estimate_of_the_k_sum's_error_in_the_conductance_percent": 0.8}, "LAK": {"specific_resistance_fOhm_m2": 0.979, "conductance_per_fOhm_m2": 0.5424, "perfect_crystal's_ballistic_conductance_per_fOhm_m2": 1.16, "percent_of_channels_reflected": 53.1, "program's_estimate_of_the_k_sum's_error_in_the_conductance_percent": 0.8}}, "clean_boundary's_specific_resistance_fOhm_m2": {"r²SCAN": 0.861, "PBEsol": 0.811, "LAK": 0.937}, "added_resistance_fOhm_m2": {"r²SCAN": 0.058, "PBEsol": 0.068, "LAK": 0.042}, "added_as_percent_of_the_clean": {"r²SCAN": 7, "PBEsol": 8, "LAK": 5}, "agreement": "All 3 methods with a value have it raise the resistance, by 5% to 8%.", "in_r²SCAN": {"guest's_neighbours_within_1.25_times_its_shortest_bonds_A": {"Mo": [2.8, 2.8, 2.95, 2.95, 2.96, 2.96, 3.24, 3.24, 3.34, 3.35, 3.36, 3.37], "Sc": [3.15, 3.15]}, "widening_over_the_clean_boundary_A": 0.17, "grains'_slide_from_the_start_A": 0.28, "largest_change_in_a_distance_under_3.5_A_from_the_start_A": 0.31, "guest's_Bader_charge_e": 1.42}, "notes_on_the_results": {"doubts": ["In r²SCAN and PBEsol and LAK this cell or the clean one lacks the second, refined self-consistent run, so their difference is less sure."]}}], "the_boundary": {"about": "In r²SCAN, for the clean boundary in the periodic bicrystal. A bond joins atoms within 3.8 Å. An atom is disturbed if its neighbours lie, as a root mean square, over a tenth of the shortest bond from their places in either grain.", "lattice_constants_A": [3.151, 3.151, 3.151], "energy_J_m2": 2.053, "excess_volume_A3_per_A2": 0.22, "repeat's_area_A2": 28.9, "the_boundary's_plane_is": "a glide plane", "disturbed_atoms_per_nm2": 34.6, "net_bonds_missing_per_nm2": 6.9, "shortest_distances_A": {"bicrystal": {"Mo–Mo": 2.45}, "bulk": {"Mo–Mo": 2.73}}}, "structure_at_3.46_guests_per_nm2": {"guest's_place_among_the_atoms_between_counted_from_0": 16, "repeat_in_the_plane_A": [[3.1508, 0.0, 0.0], [-1.5754, 9.186, 0.0]], "lower_crystal": {"fills_the_heights_below_A": 3.346, "vectors_A": [[3.1508, 0.0, 0.0], [1.5754, 9.186, 0.0], [1.5754, 2.1614, 0.5404]], "atoms_A": [["Mo", 0.396, 1.2, 6.318]]}, "atoms_between_A": [["Mo", -1.179, 8.764, 3.617], ["Mo", 1.972, 1.741, 4.159], ["Mo", 0.394, 3.903, 4.7], ["Mo", 1.972, 6.064, 5.243], ["Mo", 0.401, 8.223, 5.779], ["Mo", 0.398, 1.202, 6.315], ["Mo", 1.967, 3.364, 6.865], ["Mo", 0.405, 5.518, 7.403], ["Mo", -1.174, 7.677, 7.939], ["Mo", 1.98, 0.678, 8.467], ["Mo", 0.354, 2.807, 9.017], ["Mo", 1.956, 5.014, 9.558], ["Mo", 0.488, 7.151, 10.103], ["Mo", 0.484, 0.089, 10.556], ["Mo", 1.758, 2.288, 11.275], ["Mo", 0.236, 4.372, 11.62], ["Sc", -0.805, 6.725, 12.73], ["Mo", 2.344, 0.029, 12.729], ["Mo", 1.297, 4.379, 13.84], ["Mo", -0.219, 2.292, 14.181], ["Mo", 1.051, 0.094, 14.902], ["Mo", 1.049, 7.157, 15.353], ["Mo", -0.419, 5.019, 15.899], ["Mo", 1.182, 2.813, 16.44], ["Mo", 2.707, 0.686, 16.99], ["Mo", -0.442, 7.683, 17.52], ["Mo", 1.132, 5.524, 18.053], ["Mo", -0.432, 3.373, 18.594], ["Mo", 1.138, 1.209, 19.144], ["Mo", 1.135, 8.232, 19.674], ["Mo", -0.435, 6.074, 20.216], ["Mo", 1.141, 3.91, 20.76], ["Mo", 2.714, 1.751, 21.298], ["Mo", -0.436, 8.774, 21.84], ["Mo", 1.139, 6.613, 22.378], ["Mo", -0.434, 4.453, 22.92]], "upper_crystal": {"fills_the_heights_above_A": 23.191, "vectors_A": [[-3.1508, 0.0, 0.0], [-1.5754, -9.186, 0.0], [-1.5754, -2.1614, 0.5404]], "atoms_A": [["Mo", -0.436, 6.073, 20.219]]}}, "run_times": ["r²SCAN relaxation between two leads, in our DFT code (62 atoms): 21 s on one H200.", "r²SCAN relaxation of a bicrystal and its third vector, in our DFT code (144 atoms): 20 s on one H100.", "r²SCAN relaxation of a bicrystal and its third vector, in our DFT code (144 atoms): 219 s on 32 vCPUs (Intel Xeon).", "r²SCAN relaxation between two leads, in our DFT code (186 atoms): 26 s on one H100.", "r²SCAN transmission in our DFT code, 2 runs (92 to 276 atoms): 106 to 474 s each on one H100.", "PBEsol transmission in our DFT code (276 atoms): 341 s on one H100.", "LAK transmission in our DFT code (276 atoms): 538 s on one H100.", "PBEsol transmission in our DFT code, 2 runs (92 atoms): 821 to 1,067 s each on 32 vCPUs (AMD EPYC).", "LAK transmission in our DFT code, 2 runs (92 atoms): 1,602 to 1,759 s each on 32 vCPUs (AMD EPYC).", "r²SCAN relaxation of a bicrystal and its third vector, in our DFT code, 2 runs (48 atoms): 49 to 121 s each on 16 vCPUs (AMD EPYC, Intel Xeon 6975P-C).", "r²SCAN relaxation between two leads, in our DFT code (62 atoms): 78 s on 32 vCPUs (AMD EPYC).", "r²SCAN transmission in our DFT code (92 atoms): 1,711 s on 32 vCPUs (AMD EPYC)."]}